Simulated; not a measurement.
{"step": "SiH3CH3* → SiH2CH3* + H*", "covered_by": "CH3CH(CH3)O*, 6 in the cell, or 4.4 a nm²", "face": "C54-TiSi₂(111)", "about": "Part of a network of reactions for the thermal atomic layer deposition of TiSi2 on itself. The slab was cut from the crystal at rev-vdW-DF2's lattice (a = 4.805, b = 8.267, c = 8.541 Å), and is 6.9 Å thick, with its lowest 42% of atoms held and Si outermost. In rev-vdW-DF2 it had the lowest surface energy of 26 endings of 9 low-index faces that aren't polar, each in its smallest cell, at chemical potentials midway between those of the film's equilibria with its two neighbouring solids. In rev-vdW-DF2's tests of this slab with Cl, CO and an adatom, a finer k-mesh than the energies' moved an energy of adsorption by up to 0.01 eV (1.1%), a wider cell (where the site was the same) by 0.006 eV (0.5%), and more held layers by 0.04 eV (3.5%), where the percentages are of those energies' mean size. The film is taken to be this form of the crystal, though it may grow in another, or be amorphous.", "method": "Plane-wave PAW DFT in our DFT code. rev-vdW-DF2 made the structures and vibrations, from starts that learned potentials proposed, and r²SCAN+rVV10, optB88-vdW and RPBE are single points on those structures. optB88-vdW is close kin to rev-vdW-DF2, so their agreement shows little. RPBE has no dispersion, so it binds large fragments too weakly, to the slab and to each other. A star marks what is adsorbed. Energies are electronic, with no zero-point energy unless they say so. PET-MAD ran with D3 dispersion. The slab is Ti24Si48, with its lowest 30 atoms held, in a cell of 1.36 nm² by 25 Å, with a dipole correction. Its k-mesh is 2×2 shifted for structures and 3×3 for energies, which are extrapolated from a Gaussian smearing of 0.2 eV. Each energy had a search for lower electronic states. rev-vdW-DF2's also tested for a magnet, and the other methods have spin only where it found one. In a bond or a structure the slab's atoms are marked (s) and the layer's (l), and z is from the slab's highest atom under the layer alone. Atoms count as bonded within 1.22 times the sum of their covalent radii plus 0.1 Å, and hollows of different stacking aren't told apart. Wavenumbers are with the slab held still, so by the reduced mass the stretch of a bond to one of its atoms is too low, by up to about half where that atom is much the lighter. The layer is held still too, so the stretch of a heavy atom's bond to one of its light atoms can be several times too low. The layer's copies are spectators, and whatever the equation names is added to them. Every structure has that same count, which stay whole on the slab but are arranged anew, and its energy is taken against the layer alone, as its own search arranged it, which needn't be the lowest way. What is added can squeeze the spectators into the rest of a small cell, which can cost more than on a wide face at this coverage. Only a metal atom that is added, bare or in a complex, may bond to spectators, and not if one of its ligands is their like. Any other bond to one counts as another species, and so as another step. Whether such a layer would form, or last at a process's temperature, isn't tested here. Each reactant and product is at its lowest found, in a cell of its own with the whole layer. But SiH3CH3* was sought by landing the free molecule, so a lower form may lie behind a barrier. A path may pass through such a form, and the values still count from the given one.", "the_layer_alone_in_rev-vdW-DF2": {"copies_by_their_bonds": {"O to 1 Si": 3, "O to 1 Si and 1 Ti": 3}, "it_rebuilds_the_face": "It moves atoms of the slab by up to about 1.1 Å."}, "search": "The learned potential PET-MAD began 18 scans and 40 guesses with the bonds half made, tried tops in 64 further arrangements of the spectators, and refined the lowest. DFT tried 4 of its lowest paths, and a lower one may exist. Moves between sites, of the spectators too, are taken to be faster than the step.", "known_errors": ["Against 15 barriers of small molecules on Ru, Rh, Ir and NiAl, derived from measurements (three are those of functionals that match molecular beams, one of them RPBE), the mean absolute error was 0.41 eV (46% of the mean size) in rev-vdW-DF2, 0.50 (55%) in r²SCAN+rVV10, 0.35 (39%) in optB88-vdW and 0.16 (18%) in RPBE. On average rev-vdW-DF2 put the 7 from the gas 0.56 eV (77%) too low, the 5 splittings on the surface 0.29 eV (31%) too low and the 3 recombinations 0.28 eV (22%) too high. In rev-vdW-DF2, 29 differences between them of over 0.2 eV (0.87 on average) were 58% off, and 86% had the right sign. So rev-vdW-DF2 missed our pass mark (0.2 eV and 25%, with differences under 50% off and 85% right in sign). RPBE met it. Trends between faces are barely tested. No measured case had a halogen, a precursor or a large ligand, or was on Mo or a silicide.", "That check is of clean faces. Among spectators only two values were checked, water's binding among O on Ru and CO's barrier to burning among O on Rh (with 0.44 of a layer, against the measured 0.5), and the mean absolute error was 0.18 eV (20% of the mean size) in rev-vdW-DF2, 0.33 (37%) in r²SCAN+rVV10, 0.18 (21%) in optB88-vdW and 0.27 (30%) in RPBE. These are too few for a pass.", "A lower arrangement may exist. A fragment that is no step's reactant has seldom had such a start.", "Of 161 random states and tops on covered faces, a search twice as long from another seed found one lower by over 0.1 eV for 29 (18%), by 1.12 eV at most, and only a higher one for 25. It found one for 1 of the 2 that had none.", "In 14 random cases with no spin in the narrower cells, VASP's r²SCAN+rVV10 gave the saddles' heights over their two ends within 0.008 eV of this program's on average (1.0% of their mean size), and 0.04 eV at worst."], "outcome": "The top is a saddle that was converged on DFT's forces, with a negative curvature along its mode. DFT relaxations from its two sides gave the structures before and after it. Those could stop at 0.05 eV/Å, so either may be a shelf and no true minimum.", "top_above_the_reactants_eV": {"covered": {"r²SCAN+rVV10": 1.17, "optB88-vdW": 1.22, "RPBE": 2.13}}, "top_above_the_free_molecule_eV": {"covered": {"r²SCAN+rVV10": 0.97, "optB88-vdW": 0.93, "RPBE": 2.24, "signs": "agree"}}, "rates": {"about": "By transition-state theory, at kT/h over the highest in free energy of the top and the two sides, with no tunnelling, diffusion or count of equivalent paths. Where two fragments meet, a constant is per site, and is to be multiplied by both coverages. The adsorbate's atoms vibrate harmonically on a rigid slab, with imaginary modes and those under 50 cm⁻¹ raised to that, which understates the entropy of what is loosely bound. They leave out the layer's own vibrations and the entropy of its arrangements. The products apart have no energy here, so no rise to them is counted.", "°C": [200, 300, 400], "forward": {"rev-vdW-DF2_zero_point_change_to_the_top_eV": 0.02, "rev-vdW-DF2_prefactor_over_the_top_at_300_°C_per_s": "7.1e+09", "log10_rate_constant_per_s": {"rev-vdW-DF2": [-3.6, -1.3, 0.3], "r²SCAN+rVV10": [-2.7, -0.6, 0.9], "optB88-vdW": [-3.3, -1.1, 0.5], "RPBE": [-13.0, -9.1, -6.3], "range": [10.3, 8.5, 7.2], "range_without_RPBE": [0.9, 0.7, 0.6]}}, "from_the_gas": {"about": "Of an ideal gas that is trapped at every collision, and then either leaves or takes this step, on 15 sites a nm². It assumes a free way to where the path begins, which may be a ready hole in the layer, so the real chance may be orders of magnitude lower.", "collisions_per_site_and_s_at_10_Pa": [12000.0, 11000.0, 10000.0], "log10_chance_per_collision_if_the_way_in_is_free": {"rev-vdW-DF2": [-16.6, -14.4, -12.9], "r²SCAN+rVV10": [-15.7, -13.8, -12.3], "optB88-vdW": [-15.3, -13.4, -12.1], "RPBE": [-29.3, -24.9, -21.8], "range": [14.0, 11.5, 9.7], "range_without_RPBE": [1.3, 1.0, 0.8]}}}, "in_rev-vdW-DF2": {"apart": {"SiH3CH3*": "it lies clear of the slab", "H*": "H to 1 Si and 1 Ti"}, "along_the_path": {"before": {"eV_against_the_top_on_the_structures_mesh": -0.02, "parting_Si5–H7_Å": 1.53, "bonded": "H to 1 Ti"}, "top": {"eV_against_the_top_on_the_structures_mesh": 0.0, "parting_Si5–H7_Å": 1.62, "bonded": "Si to 1 Si and 1 Ti; H to 1 Ti"}, "after": {"eV_against_the_top_on_the_structures_mesh": -0.19, "parting_Si5–H7_Å": 2.75, "bonded": "Si to 1 Si and 1 Ti; H to 1 Si and 1 Ti"}}, "at_the_top": {"bonds_to_the_slab_Å": {"Si5–Si(s)": [2.83], "Si5–Ti(s)": [2.94], "H7–Ti(s)": [1.82]}, "own_bonds_Å": {"C1–H2": 1.1, "C1–H3": 1.1, "C1–H4": 1.09, "C1–Si5": 1.86, "Si5–H6": 1.5, "Si5–H7": 1.62, "Si5–H8": 1.5}, "bader_charge_e": -0.21, "bader_charges_e": {"C1": -0.7, "H2": -0.01, "H3": 0.0, "H4": 0.03, "Si5": 2.41, "H6": -0.66, "H7": -0.64, "H8": -0.64}, "work_function_eV": {"the_layer_alone": 3.34, "with_it": 3.31}, "wavenumbers_cm-1": "31 128 153 180 198 304 396 507 674 693 743 848 874 953 1086 1218 1385 1400 1634 2137 2146 2917 3026 3060", "to_the_nearest_spectators_Å": ["H4–H(l) 1.99", "H3–H(l) 2.02", "H6–H(l) 2.29"]}}, "notes": ["SiH2CH3* has no energy on this layer, as no state was found in which both stay whole, with no bond between them that would count as another species.", "SiH3CH3* is bound differently on the clean face (Si to 1 Ti; H to 1 Ti), so the two faces' values are of unlike states.", "The clean face's top is no saddle.", "The two faces' tops are bound in unlike ways, so their difference includes a change of path.", "In RPBE the reactant lies above the free molecule at this structure, so barriers and rates from that state mean little there."], "doubts": ["Some of these results are doubtful; see the notes after them."], "notes_on_the_results": {"doubts": ["SiH3CH3*, with the layer, moves an atom of the slab by about 1.1 Å, so it doesn't simply lie on the face as that was cut.", "In rev-vdW-DF2 1 of 6 starts of SiH3CH3* didn't stay as they were. The lowest of those became SiH2CH3* + H*, 1.46 eV above the given state, which may be short-lived.", "H*, with the layer, moves an atom of the slab by about 1.46 Å, so it doesn't simply lie on the face as that was cut.", "On a rigid slab the saddle has no imaginary mode, so its lowest one is left out of the rates.", "The top, with the layer, moves an atom of the slab by about 1.28 Å, so it doesn't simply lie on the face as that was cut."]}, "run_times": ["a search for a fragment's layers with the learned potential PET-MAD (204 atoms): 7,792 s on 16 vCPUs (AMD EPYC).", "anneals by molecular dynamics, and relaxations with a learned potential, and not DFT (138 atoms): 134 s on one shared H100.", "relaxations with a learned potential, and not DFT (138 atoms): 3 s on one shared H100.", "rev-vdW-DF2 relaxation of a slab in our DFT code, 5 runs (138 atoms): 222 to 345 s each on 16 vCPUs (AMD EPYC).", "rev-vdW-DF2 single point on a slab in our DFT code, with a search for lower electronic states, 3 runs (138 to 146 atoms): 53 to 857 s each on 16 vCPUs (AMD EPYC, Intel Xeon).", "a search for a fragment's poses with the learned potential PET-MAD (80 atoms): 201 s on 16 vCPUs (AMD EPYC).", "a search for a step's saddles with the learned potential PET-MAD, 2 runs (80 to 146 atoms): 864 to 2,222 s each on 16 vCPUs (AMD EPYC).", "a search for a fragment's poses among spectators with the learned potential PET-MAD (146 atoms): 4,312 s on 16 vCPUs (AMD EPYC).", "rev-vdW-DF2 search for a saddle and its ends in our DFT code, with the learned potential PET-MAD choosing the steps (146 atoms): 925 s on 16 vCPUs (AMD EPYC).", "r²SCAN+rVV10 single point on a slab in our DFT code, with a search for lower electronic states, 2 runs (138 to 146 atoms): 170 to 217 s each on 16 vCPUs (AMD EPYC).", "optB88-vdW single point on a slab in our DFT code, with a search for lower electronic states, 2 runs (138 to 146 atoms): 65 to 77 s each on 16 vCPUs (AMD EPYC, Intel Xeon).", "RPBE single point on a slab in our DFT code, with a search for lower electronic states, 2 runs (138 to 146 atoms): 62 to 195 s each on 16 vCPUs (AMD EPYC, Intel Xeon).", "rev-vdW-DF2 force constants of an adsorbate by finite differences in our DFT code, 2 runs (146 atoms): 660 to 690 s each on 16 vCPUs (Intel Xeon)."]}